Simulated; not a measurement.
{"formula": "Ga3AlN4", "space_group": "Pm", "property": "effective masses", "method": {"name": "r²SCAN without spin–orbit coupling or phonons, as the bare bands' conductivity masses, averaged over each edge's carriers at 300 K", "program": "The DFT code and BoltzTraP2 26.3.1", "known_error": "In our tests against HSE06 with spin–orbit coupling, r²SCAN's mean masses were 8% off for the electrons of 12 semiconductors and 13% off for the holes of nine, which were mostly too light."}, "notes": ["A carrier's mass is the harmonic mean over directions.", "The distance to the next band is the least at one k-point, among the states within 0.1 eV of the edge.", "The remaining notes are on the crystal's structure and ground state.", "The gap in r²SCAN is typically 20 to 30% too narrow, by our tests."], "structure": {"cell": {"a": 5.139, "b": 3.163, "c": 5.477, "beta": 90.04}, "sites": [["Ga", "1a", 0, 0, 0], ["Ga", "1a", 0.4993, 0, 0.6653], ["Ga", "1b", 0.0001, 0.5, 0.4964], ["Al", "1b", 0.4987, 0.5, 0.1642], ["N", "1a", 0.3819, 0, 0.0055], ["N", "1a", 0.879, 0, 0.6653], ["N", "1b", 0.3798, 0.5, 0.4909], ["N", "1b", 0.8675, 0.5, 0.1642]], "relaxed_in": "r²SCAN", "starting_structure": "a calculated one from the Materials Project"}, "values": {"electron_mass_mₑ": 0.23, "electron_masses_by_direction_mₑ": {"at 10° from a": 0.22, "along b": 0.23, "at 10° from the normal to the ab plane": 0.24}, "electron_density_of_states_mass_mₑ": 0.22, "effective_density_of_conduction_states_at_300_K_per_cm3": 2.7e+18, "conduction_bottom_at": "Γ", "distance_to_the_next_conduction_band_eV": 2.32, "hole_mass_mₑ": 1.5, "hole_masses_by_direction_mₑ": {"along b": 1.1, "along c": 1.8, "along a": 2.2}, "hole_density_of_states_mass_mₑ": 1.9, "effective_density_of_valence_states_at_300_K_per_cm3": 6.5e+19, "valence_top_at": "Γ", "distance_to_the_next_valence_band_eV": 0.01}, "ground_state": {"method": "r²SCAN", "program": "dft", "energy_above_hull_meV_per_atom": 4, "magnetic_order": "none"}, "notes_on_the_results": {"notes": ["The remaining notes are on the crystal's structure and ground state.", "An estimate puts this formula's other structure higher. It rests on a stored DFT result in the DFT code's r²SCAN."]}, "run_times": {"this_property": ["r²SCAN single point with band energies, 3 runs (8 atoms, 90 k-points): from 12 s (bands at 259 k-points) to 31 s (bands at 168 k-points) on 4 vCPUs, summing to 56 s.", "r²SCAN single point with band energies, 2 runs (8 atoms, 90 k-points, bands at 320 k-points): 6 to 7 s each on 16 vCPUs (AMD EPYC).", "BoltzTraP2, band interpolation and Boltzmann transport (8 atoms, 4 bands, 645 irreducible k-points): 10 s on 4 vCPUs (Intel Xeon).", "Together these used 7.9 vCPU-minutes."]}}